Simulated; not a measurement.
{"formula": "ZrNiSn", "space_group": "F-43m", "property": "Raman spectrum", "method": {"name": "harmonic modes at Γ, from force constants, Born charges and Raman tensors by perturbation theory in r²SCAN, with Placzek's formula for a powder's areas at 532 nm and 300 K, off resonance", "program": "The DFT code, with our own scripts for the modes, their symmetries and their areas", "known_error": "In our tests on 40 insulators, half of 110 measured Raman lines were met within 1.4%, and nine in ten within 7%; the line of largest area was the one that is measured strongest in 8 of 10 crystals (whose spectra we took from memory), and no efficiency was set against a measured one."}, "notes": ["Strongest means of largest area. Widths aren't calculated, and a narrow line may stand taller.", "Stability away from Γ wasn't calculated.", "The values leave out spin–orbit coupling.", "The remaining notes are on the crystal's structure and ground state.", "In an intermetallic compound, boride, carbide or silicide of a transition metal, the gap in r²SCAN can be too wide as well as too narrow."], "caution": "Some of these results are doubtful; see the notes after them.", "structure": {"cell": {"a": 6.114}, "sites": [["Zr", "4a", 0, 0, 0], ["Ni", "4c", 0.25, 0.25, 0.25], ["Sn", "4b", 0.5, 0.5, 0.5]], "relaxed_in": "r²SCAN", "starting_structure": "a calculated one from the Materials Project"}, "values": {"lines_allowed_by_symmetry": 2, "strongest_line_cm-1": 226, "strongest_line_percent_of_area": 67, "strongest_line_efficiency_1e-9_per_cm_per_sr": 4000, "total_efficiency_1e-9_per_cm_per_sr": 6000, "lines": [{"frequency_cm-1": 197, "symmetry": "T2", "area_percent_of_strongest": 49, "kinetic_energy_and_motion": "Sn 55%, Zr 35%"}, {"frequency_cm-1": 226, "symmetry": "T2", "area_percent_of_strongest": 100, "kinetic_energy_and_motion": "Ni 68%, Zr 31%"}], "optical_modes_by_where_symmetry_allows_them": {"Raman and infrared": "2T2"}, "mean_electronic_permittivity": 19.31}, "ground_state": {"method": "r²SCAN", "program": "dft", "energy_above_hull_meV_per_atom": 0, "magnetic_order": "none"}, "notes_on_the_results": {"notes": ["With a least direct gap of only 1.16 eV in r²SCAN, the Raman strengths are rough, and in our test a gap of 1.2 eV gave ZnO the wrong strongest line. They grow fast as a gap narrows, so any error in the gap shows in them, and a laser of 2.33 eV that is near the real gap, or above it, gives other strengths, by resonance.", "Polar modes are given at their transverse frequencies, with only the Raman area that is scattered within about 15 cm⁻¹ of those. Their longitudinal and oblique waves scatter at other frequencies, up to 256 cm⁻¹, and are left out of the lines, the total and the shares.", "The remaining notes are on the crystal's structure and ground state.", "Learned potentials relaxed some other structures of this formula and put them higher, and DFT didn't calculate them, so one may still be lower."]}, "run_times": {"this_property": ["r²SCAN DFPT Γ-point phonons, permittivity and Born charges with their ground state (3 atoms, 7×7×7 k-mesh, further k-points of its own for the field's response): 17 s on 4 vCPUs (Intel Xeon Platinum 8488C).", "r²SCAN DFPT Raman tensors and χ⁽²⁾ with their ground state (3 atoms, 6×6×6 k-mesh, 8×8×8 k-mesh for the density and further k-points of its own for the field's response): 35 s on 16 vCPUs (AMD EPYC).", "Together these used 10 vCPU-minutes."]}}